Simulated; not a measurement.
{"formula": "Hf6FeCo5", "space_group": "Immm", "property": "magnetic ground state among collinear orders", "method": {"name": "r²SCAN", "program": "dft", "known_error": "On metals of V to Ni other than oxides and halides in our tests, it told rightly whether a magnet has a net moment or is an antiferromagnet in 82 of 96, made strong magnets' net moments 14% too large on average, and gave moments to 13 of 22 that have no magnetic order. Its competing phases and elements may have used any of our builds. Put on one zero, their energies agreed within 0.13 meV per atom in nine of ten, but about one magnetic run in fifty ended in another state."}, "notes": ["The moments are spins alone, and a site's is that within a sphere whose radius is about 0.4 of its atom's shortest bond.", "A label such as Hf1 counts that element's sites, in the structure's order.", "The values with spin–orbit coupling rest on a further run, with no atom moved and the spins started along c. All the others leave it out.", "The polarisation is averaged over about 0.1 eV.", "Moments that are too large can reverse the polarisation's sign, as they do in iron.", "r²SCAN puts the magnetic metals Cr, Fe and Co too low in energy beside many of their compounds, so one that has been made can seem unstable, most of all where that element is among its competing phases.", "In our tests r²SCAN made most magnetic metals' net moments too large, a few by over half. A weak moment can be several times too large, and even a large one may not be real."], "caution": "Some of these results are doubtful; see the notes after them.", "structure": {"cell": {"a": 4.477, "b": 6.329, "c": 13.432}, "sites": [["Hf", "4g", 0, 0.2479, 0], ["Hf", "8l", 0, 0.2512, 0.3344], ["Fe", "2b", 0, 0.5, 0.5], ["Co", "2c", 0.5, 0.5, 0], ["Co", "4i", 0, 0, 0.1671], ["Co", "4j", 0.5, 0, 0.3337]], "relaxed_in": "r²SCAN", "starting_structure": "a calculated one from the Alexandria database"}, "values": {"magnetic_order": "ferromagnetic", "kind_of_order_is_decided_in_this_method": true, "net_moment_μB_per_formula_unit": 5.09, "magnetisation_T": 0.31, "site_moments_μB": {"Hf1": -0.23, "Hf2": -0.21, "Fe": 1.33, "Co1": 1.38, "Co2": 1.4, "Co3": 1.41}, "spin_polarisation_at_fermi_level_percent": 65, "with_spin_orbit": {"sizes_of_spin_moments_μB": {"Hf": 0.22, "Fe": 1.33, "Co": 1.39}, "net_spin_moment_μB_per_formula_unit": 5.01}, "without_it_on_the_same_k_points": {"sizes_of_spin_moments_μB": {"Hf": 0.22, "Fe": 1.33, "Co": 1.39}, "net_spin_moment_μB_per_formula_unit": 5.0}, "list_of_orders": [{"order": "parallel spins", "energy_meV_per_magnetic_atom": 0}, {"order": "spins opposed in none of the Co1–Co3 pairs at 3.16 Å, half of the Co1–Fe pairs at 3.16 Å, 1/4 of the Co2–Co3 pairs at 3.16 Å and 2/5 of the Co3–Fe pairs at 4.48 Å", "energy_meV_per_magnetic_atom": 50}, {"order": "spins opposed in none of the Co1–Co3 pairs at 3.16 Å, none of the Co1–Fe pairs at 3.16 Å, half of the Co2–Co3 pairs at 3.16 Å and 1/5 of the Co3–Fe pairs at 4.48 Å", "energy_meV_per_magnetic_atom": 62}, {"order": "spins opposed in all of the Co1–Co3 pairs at 3.16 Å, all of the Co1–Fe pairs at 3.16 Å, none of the Co2–Co3 pairs at 3.16 Å and none of the Co3–Fe pairs at 4.48 Å (1.0 μB on Fe)", "energy_meV_per_magnetic_atom": 84}]}, "ground_state": {"method": "r²SCAN", "program": "dft", "energy_above_hull_meV_per_atom": 3}, "notes_on_the_results": {"notes": ["By their coarse meshes of k-points, the list's energies can be several meV off.", "This is the lowest state found from 37 collinear starts. The list's distances and energies, per Fe or Co atom, are from rougher runs with fewer k-points, on the structure relaxed from parallel spins. With the two compared states relaxed and with the full k-points, the best other state of short period (spins opposed in none of the Co1–Co3 pairs at 3.16 Å, none of Co1–Fe at 3.16 Å, half of Co2–Co3 at 3.16 Å and 1/5 of Co3–Fe at 4.48 Å) lies 55 meV per Fe or Co atom higher. An order that turns over less often, as with two layers up and two down, or unevenly, as with one spin in four, lies closer to parallel spins, at +44 meV per Fe or Co atom with the full k-points, but isn't counted as the best other state. The list leaves out further states, from +89 up."]}}